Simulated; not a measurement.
{"formula": "Ba2Y(CO3)2F3", "space_group": "Pbcn", "property": "point defect", "of": {"defect": "Ba vacancy"}, "method": {"name": "r²SCAN supercell at one k-point, searched from several starting structures in PBEsol, corrected for its size, and set against HSE06's band edges", "program": "VASP 6.6.1, with our DFT code for the band edges and the permittivity, and pydefect 0.10.1 for the correction", "known_error": "This sort of defect wasn't checked systematically, but donors' levels deeper than 0.1 eV were 0.4 eV from measured ones on average, and anion vacancies' 0.6 eV; formation energies were 0.5 eV off for Schottky and Frenkel pairs, nearly all in halides, and a like calculation of neutral oxygen vacancies was 0.8 eV off."}, "notes": ["Charges from +2 to −2 were calculated, in a supercell of 112 atoms whose images lie 11.7 Å apart. There, at one mean-value k-point, away from Γ, VASP relaxed 48 defect structures with PBEsol, and then, with r²SCAN, the best at each charge that the defect held. A relaxation stops, often at its first step in the second functional, once it is predicted to gain under 4 meV more in the first or 8 meV in the second, and that gain is counted. One that runs out of steps may have up to 50 meV left. The size correction (after Kumagai and Oba) uses a static permittivity of 7.8 to 9.8 by axis.", "Each charge's spin was chosen at a k-point that splits degenerate levels, and in PBEsol unless another came close there, so a higher one may be the true one. Only the nearest neighbours are listed, so longer bonds may be left out.", "The remaining notes are on the crystal's structure and ground state.", "The gap in r²SCAN is typically 20 to 30% too narrow, by our tests."], "caution": "Some of these results are doubtful; see the notes after them.", "values": {"stable_charges": null, "transition_levels": null, "formation_energy_with_fermi_level_at_valence_band_top_eV": null, "formation_energy_with_fermi_level_in_mid_gap_eV": null}, "structure": {"cell": {"a": 9.467, "b": 6.96, "c": 11.805}, "sites": [["Ba", "8d", 0.1203, 0.2382, 0.0711], ["Y", "4c", 0, 0.7726, 0.25], ["C", "8d", 0.1943, 0.4795, 0.3204], ["O", "8d", 0.0894, 0.4797, 0.8862], ["O", "8d", 0.1876, 0.4562, 0.7176], ["O", "8d", 0.202, 0.1197, 0.8552], ["F", "4c", 0, 0.1003, 0.25], ["F", "8d", 0.0941, 0.1504, 0.578]], "relaxed_in": "r²SCAN", "starting_structure": "a measured one from the Crystallography Open Database"}, "ground_state": {"method": "r²SCAN", "program": "our DFT code", "energy_above_hull_meV_per_atom": 0, "magnetic_order": "none"}, "notes_on_the_results": {"notes": ["The band edges are HSE06's, by our DFT code, 7.4 eV apart. Aligned by the mean electrostatic potential, HSE06's valence-band top lies 0.88 eV below r²SCAN's, and its conduction-band bottom 0.44 eV above r²SCAN's, whose gap is 6.05 eV with the supercell's settings. Unless it is said below, a deep level stays put while those edges move, so its depth changes by that edge's shift.", "The defect's levels aren't settled, since at a charge of 0 a run didn't finish or didn't settle.", "The study goes on without counting those runs of the defect, so none of the numbers below is settled. As the Fermi level rises through the gap, the defect's charge goes from +2 to −1, then −2. (+2/−1) isn't settled: it comes out 0.63 eV above the valence-band top and 6.73 eV below the conduction-band bottom, but would move towards the trapped hole's level by as much as that one is too deep, divided by its change of charge. The crossing (+2/−2) doesn't depend on that, and lies 1.00 eV above the valence-band top. (−1/−2) lies 2.10 eV above the valence-band top and 5.27 eV below the conduction-band bottom: its hole traps itself on a single O (one with 1 Ba, 1 C and 1 Y neighbours). That comes from the closed shell's own orbital, counted from the band edge, which avoids the self-interaction that spreads such a carrier. This level moves with that edge, so HSE06's shift is no part of its depth.", "At a charge of −2, its 4 nearest F (at first 2.58 to 2.81 Å away) move about 0.15 Å outwards, and its 5 nearest O (at first 2.77 to 2.85 Å away) move about 0.15 Å outwards. At a charge of +2, with two unpaired electrons and 99% of the atoms' spin on two O, one O atom nearby moves 2.8 Å, into the empty site, and then has 1 O at 1.22 Å, while one other O atom moves 1.8 Å towards the site. At a charge of −1 the defect has the trapped hole. 62% of its orbital is on one O, with 32% in all on two more O nearby. The first O's bond to C, of 1.28 Å, lengthens by 0.01 Å, its bond to Y, of 2.45 Å, lengthens by 0.43 Å, and its bond to Ba, of 2.74 Å, lengthens by 0.14 Å. The O moves 0.26 Å relative to those neighbours.", "Formation energy, not settled: −0.53 eV with the Fermi level in mid-gap (2.83 eV at the valence-band top and −7.90 eV at the conduction-band bottom), under the conditions of growth that favour the defect most, with a chemical potential, counted from the element at 0 K, of −7.17 eV for Ba, in equilibrium with O₂ gas at 1000 K and 1 bar, solid BaY₂F₈ from the Materials Project, solid Y(CO₃)F from our own calculations and solid CO₂ from the Materials Project. Under the conditions that favour it least, it costs 2.68 eV more. Where the energy is below zero, the defect would form until it had moved the Fermi level.", "At a charge of −1 the defect can capture an electron from the conduction-band bottom, which frees 5.27 eV. Its luminescence isn't settled, since its levels aren't, so these numbers are only for information. The atoms then move, by 5.2 amu^½ Å in mass-weighted distance, and give 1.53 eV to phonons, so the emission peaks at 3.74 eV. Of that relaxation, 0.37 eV is the correction for the cell's size, mostly for the ions' polarisation beyond it. The motion and its forces are only those within the cell. By the forces that set off that motion, the phonons' mean energy is 86 meV, and so the Huang–Rhys factor is 18. That makes the band 0.85 eV wide at half its height in the cold, and 0.89 eV at 300 K. The two states' parabolas cross 2.3 eV up, which is the classical barrier to capture without light. Any error in HSE06's gap passes into these energies.", "At a charge of +2 and 0 at least one starting structure didn't settle, or rearranged the whole cell, and is left out. At a charge of 0 or above, the vacancy's holes can bond the anions around it in many ways. So further starting structures brought those anions together, or moved one towards the empty site. The most promising new structures, if any, were also relaxed in r²SCAN, and count where it finds them clearly lower. A still lower one isn't ruled out."]}, "run_times": {"this_property": ["Our DFT code, r²SCAN single point (56 atoms, 12 k-points): 17 s on 4 vCPUs (AMD EPYC 9R45).", "Our DFT code, HSE06 single point with band energies (56 atoms, 8 k-points, bands at 5 k-points): 6.5 min on 32 vCPUs (AMD EPYC).", "Our DFT code, r²SCAN single point with band energies (56 atoms, 45 k-points, bands at 4 k-points): 25 s on 16 vCPUs (AMD EPYC).", "Our DFT code, r²SCAN DFPT Γ-point phonons, permittivity and Born charges with their ground state (56 atoms, 12 k-points, further k-points of its own for the field's response): 4.3 min on 16 vCPUs (AMD EPYC).", "pydefect, finite-size charge corrections, 43 runs: 2 to 4 s each on 4 vCPUs (AMD EPYC), summing to 2.1 min.", "Its runs, timed or not, include those on the perfect crystal, and any on an element, but not those behind its hull of competing phases."]}}